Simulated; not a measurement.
{"formula": "K5NaCl6", "space_group": "C2/m", "property": "electric field gradients and quadrupole couplings", "method": {"name": "r²SCAN+rVV10", "program": "dft", "known_error": "In our tests on 74 crystals, 83 quadrupole couplings of various elements lay typically 10% from the measured ones, and within 25% four times in five, though small ones can be far off."}, "notes": ["The gradients are for atoms at rest. Vzz is the tensor's principal value of largest size. A coupling is the size of eQVzz/h, for the isotope's tabulated quadrupole moment Q (Stone, IAEA, INDC(NDS)-0833, 2021). A site's number counts its element's sites in the structure's order.", "The remaining notes are on the crystal's structure and ground state.", "The gap of a halide in r²SCAN+rVV10 is typically 25 to 35% too narrow, by our tests."], "caution": "Some of these results are doubtful; see the notes after them.", "structure": {"cell": {"a": 7.516, "b": 13.01, "c": 7.505, "beta": 109.55}, "sites": [["K", "2a", 0, 0, 0], ["K", "4g", 0, 0.3302, 0], ["K", "4h", 0, 0.166, 0.5], ["Na", "2d", 0, 0.5, 0.5], ["Cl", "4i", 0.2644, 0, 0.7402], ["Cl", "8j", 0.2383, 0.3415, 0.7399]], "relaxed_in": "r²SCAN+rVV10", "starting_structure": "a calculated one from the Alexandria database"}, "values": {"sites": {"K1": {"Vzz_1e21_V_per_m2": -1.13, "asymmetry": 0.9, "isotope": "39K", "quadrupole_coupling_size_MHz": 1.65, "highest_NQR_line_MHz": 0.93}, "K2": {"Vzz_1e21_V_per_m2": -0.64, "asymmetry": 0.41, "isotope": "39K", "quadrupole_coupling_size_MHz": 0.933, "highest_NQR_line_MHz": 0.479}, "K3": {"Vzz_1e21_V_per_m2": 0.55, "asymmetry": 0.0, "isotope": "39K", "quadrupole_coupling_size_MHz": 0.804, "highest_NQR_line_MHz": 0.402}, "Na": {"Vzz_1e21_V_per_m2": -0.046, "asymmetry": 0.3, "isotope": "23Na", "quadrupole_coupling_size_MHz": 0.116, "highest_NQR_line_MHz": 0.059}, "Cl1": {"Vzz_1e21_V_per_m2": 1.23, "asymmetry": 0.47, "Vzz_axis": "along its bonds to K and Na", "isotope": "35Cl", "quadrupole_coupling_size_MHz": 2.42, "highest_NQR_line_MHz": 1.26}, "Cl2": {"Vzz_1e21_V_per_m2": 1.22, "asymmetry": 0.26, "Vzz_axis": "along its bonds to K and Na", "isotope": "35Cl", "quadrupole_coupling_size_MHz": 2.4, "highest_NQR_line_MHz": 1.22}}}, "ground_state": {"method": "r²SCAN+rVV10", "program": "dft", "energy_above_hull_meV_per_atom": 14, "magnetic_order": "none"}, "notes_on_the_results": {"notes": ["By Löwdin's projections, Cl1's p orbital along the axis of Vzz holds 1.93 electrons, and the two across it 1.94 each on average; Cl2's p orbital along the axis of Vzz holds 1.93 electrons, and the two across it 1.94 each on average. These counts move charge from anions to cations, so they compare only between sites with like neighbours, and to about 0.03 electron. In our tests an imbalance of under 0.2 electron followed the gradient poorly.", "Where the asymmetry is near 1, Vzz's sign and axis say little."]}, "run_times": {"this_property": ["r²SCAN+rVV10 single point with electric field gradients (12 atoms, 5×5×5 k-mesh): 10 s on 16 vCPUs (Intel Xeon).", "r²SCAN+rVV10 single point (12 atoms, 5×5×5 k-mesh): 12 s on 16 vCPUs (Intel Xeon).", "Together these used 5.9 vCPU-minutes."]}}